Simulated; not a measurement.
{"formula": "Ta2WTe6", "space_group": "C2/m", "property": "electric field gradients and quadrupole couplings", "method": {"name": "r²SCAN+rVV10", "program": "dft", "known_error": "In our tests on 74 crystals, 83 quadrupole couplings of various elements lay typically 10% from the measured ones, and within 25% four times in five, though small ones can be far off."}, "notes": ["The gradients are for atoms at rest. Vzz is the tensor's principal value of largest size. A coupling is the size of eQVzz/h, for the isotope's tabulated quadrupole moment Q (Stone, IAEA, INDC(NDS)-0833, 2021). A site's number counts its element's sites in the structure's order.", "Spin–orbit coupling is left out, which can move the gradients at and beside Ta, W and Te. In our tests it moved some heavy elements' by next to nothing, and Bi's in Bi₂Se₃ by over half.", "We haven't compared a gradient at W with measurement, so the known error doesn't cover it."], "caution": "Some of these results are doubtful; see the notes after them.", "structure": {"cell": {"a": 17.674, "b": 3.642, "c": 8.147, "beta": 112.52}, "sites": [["Ta", "4i", 0.357, 0, 0.7243], ["W", "2a", 0, 0, 0], ["Te", "4i", 0.1681, 0, 0.0533], ["Te", "4i", 0.1772, 0, 0.5605], ["Te", "4i", 0.4892, 0, 0.251]], "relaxed_in": "r²SCAN+rVV10", "starting_structure": "a guess, made by putting other elements into a known structure and scaling its cell"}, "values": {"sites": {"Ta": {"Vzz_1e21_V_per_m2": -16.4, "asymmetry": 0.52, "Vzz_axis": "at 34° to its shortest bond (to Te)", "isotope": "181Ta", "quadrupole_coupling_size_MHz": 1260, "highest_NQR_line_MHz": 262}, "W": {"Vzz_1e21_V_per_m2": -18.1, "asymmetry": 0.73}, "Te1": {"Vzz_1e21_V_per_m2": 23.2, "asymmetry": 0.68}, "Te2": {"Vzz_1e21_V_per_m2": 10.2, "asymmetry": 0.99}, "Te3": {"Vzz_1e21_V_per_m2": -27.0, "asymmetry": 0.12}}}, "ground_state": {"method": "r²SCAN+rVV10", "program": "dft", "energy_above_hull_meV_per_atom": 34, "magnetic_order": "none"}, "notes_on_the_results": {"notes": ["By Löwdin's projections, Ta's d orbitals hold 4.10 electrons, and dxy + dx²−y² − (dxz + dyz)/2 − dz² is −0.20, with z along the axis of Vzz. These counts move charge from anions to cations, so they compare only between sites with like neighbours, and to about 0.03 electron. A positive imbalance makes Vzz more positive, but uneven p orbitals, which aren't counted, often outweigh it.", "At W, Te1, Te2 and Te3, a coarser mesh of k-points may change the gradient by up to a quarter, or by 0.04 × 10²¹ V/m² where it is small.", "Where the asymmetry is near 1, Vzz's sign and axis say little."]}, "run_times": {"this_property": ["r²SCAN+rVV10 single point with electric field gradients, 2 runs (9 atoms): 22 s (1,728 k-points) and 31 s (768 k-points) on 16 vCPUs.", "r²SCAN+rVV10 single point (9 atoms, 405 k-points): 13 s on 16 vCPUs (AMD EPYC).", "Together these used 18 vCPU-minutes."]}}